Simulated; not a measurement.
{"step": "Al(CH3CH(CH2)CH3)2* + IrF6* → Al(CH3CH(CH2)CH3)2F* + IrF5*", "abbreviations": {"CH3CH(CH2)CH3": "isobutyl, C4H9"}, "face": "IrAl(110)", "about": "Part of a network of reactions for the thermal atomic layer deposition of IrAl on itself. The slab was cut from the crystal at rev-vdW-DF2's lattice (a = 3.006 Å), and is 6.5 Å thick, with its lowest 50% of atoms held and Al and Ir outermost. In rev-vdW-DF2 it had the lowest surface energy, by only 1 to 3%, of 8 endings of 5 low-index faces that aren't polar, each in its smallest cell, at chemical potentials midway between those of the film's equilibria with its two neighbouring solids. In rev-vdW-DF2's tests of this slab with Cl, CO and an adatom, a finer k-mesh than the energies' moved an energy of adsorption by up to 0.04 eV (2.2%), a wider cell (where the site was the same) by 0.02 eV (1.0%), and more held layers by 0.08 eV (4.1%), where the percentages are of those energies' mean size.", "method": "Plane-wave PAW DFT in our DFT code. rev-vdW-DF2 made the structures and vibrations, from starts that learned potentials proposed, and r²SCAN+rVV10, optB88-vdW and RPBE are single points on those structures. optB88-vdW is close kin to rev-vdW-DF2, so their agreement shows little, and RPBE has no dispersion, so it binds large fragments too weakly. A star marks what is adsorbed. Each fragment is alone in its cell on a clean face, where a film that grows is crowded and rough. Energies are electronic, with no zero-point energy unless they say so. The slab is Al32Ir32, with its lowest 32 atoms held, in a cell of 1.02 nm² by 25 Å, with a dipole correction. Its k-mesh is 2×2 shifted for structures and 3×3 for energies, which are extrapolated from a Gaussian smearing of 0.2 eV. Each energy had a search for lower electronic states. rev-vdW-DF2's also tested for a magnet, and the other methods have spin only where it found one. Reactants and products are each at their lowest found, and apart, from runs that aren't among those timed here. For a metal complex that any cycle doses, a whole silane, H2, O2, O3 and N2O, that is only among the forms in which it lands from the gas.", "search": "The learned potential PET-MAD began 36 scans and 80 guesses with the bonds half made, and refined the lowest.", "known_errors": ["Against 9 binding energies of H, O and small molecules on Ru, Rh and Ir, derived from measurements, the mean absolute error was 0.33 eV (29% of the mean size) in rev-vdW-DF2, 0.49 (43%) in r²SCAN+rVV10, 0.33 (29%) in optB88-vdW and 0.29 (25%) in RPBE. In rev-vdW-DF2, all of them were too strong. RPBE's error is mostly that of NH₃ and two alkanes, which it binds too weakly or not at all. In rev-vdW-DF2, 7 differences between them of over 0.2 eV (0.61 on average) were 25% off, and 100% had the right sign. So rev-vdW-DF2 missed our pass mark (0.2 eV and 25%, with differences under 50% off and 85% right in sign). Trends between faces are barely tested. No measured case had a halogen, a precursor or a large ligand, or was on Mo or a compound.", "In all 26 whole reactions that were checked against tabulated enthalpies (of metal halides, carbonyls and RuO₄), all four methods put the way from the gaseous precursor to the film too far uphill, by a mean 1.6 to 1.9 eV a molecule (47% to 57% of the mean size). Their spread doesn't show this error, and how it's shared among the steps is unknown.", "A random 162 steps were searched again on PET-MAD alone, about three times as hard and from another seed. In rev-vdW-DF2 its top was over 0.1 eV lower (about 14% of a typical barrier) in 24, and that much higher in 11. Only 10 of the lower ones were converged saddles that lead to the products, and those were at most 0.5 eV lower.", "As a test of the program alone, VASP made r²SCAN+rVV10 single points on the same structures for 1099 steps of smaller fragments without spin. Its barriers differed from our DFT code's by a mean 0.004 eV (0.6% of their mean size), and by at most 0.03."], "outcome": "Its barrier is unknown, which doesn't show that the step is slow. The search with the potential found no path from these reactants to these products.", "reaction_energy_eV": {"rev-vdW-DF2": -2.92, "r²SCAN+rVV10": -2.88, "optB88-vdW": -2.76, "RPBE": -3.18, "range": "0.42 eV, 14% of their mean size (0.16 eV without RPBE)", "signs": "agree"}, "notes": ["IrF6* is taken as it lands from the gas, with no full bond from its Ir to the slab. A form with one may be much lower, and may be the one in which it lands on another face.", "Whatever has over nine atoms other than H is in a wider cell than the rest. Each energy is taken against its own cell's clean slab."], "doubts": ["Some of these results are doubtful; see the notes after them."], "notes_on_the_results": {"doubts": ["IrF6* moves an atom of the slab by 1.48 Å, so it doesn't simply lie on the face as that was cut."]}, "run_times": ["a search for a fragment's poses with the learned potential PET-MAD (139 atoms): 2,557 s on 16 vCPUs (Intel Xeon).", "a search for a step's saddles with the learned potential PET-MAD (146 atoms): 3,668 s on 16 vCPUs (AMD EPYC)."]}